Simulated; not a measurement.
{"formula": "Mg2TiTa2N6", "space_group": "C2/m", "property": "Bader charges", "method": {"name": "r²SCAN, with Bader's analysis of the density", "program": "our DFT code", "known_error": "In our tests on over 100 crystals, our DFT code's and VASP's mean charges of an element differed by 0.01 e in the median, and by about 0.3 e at most, in perchlorates, where our DFT code's match a calculation with all the electrons."}, "notes": ["A Bader charge is not an oxidation state: in a salt it's usually smaller, and in an alloy it also counts how the atoms share the space.", "Our own script averages the atoms' charges, and gives any maximum of the density on a bond between two like atoms of a non-metal or metalloid to those atoms.", "The values leave out spin–orbit coupling."], "values": {"mean_charges_e": {"Mg": 1.73, "Ti": 2.08, "Ta": 2.61, "N": -1.79}, "mean_basin_volumes_Å3": {"Mg": 4.9, "Ti": 7.3, "Ta": 9.5, "N": 14.5}}, "structure": {"cell": {"a": 5.28, "b": 9.208, "c": 5.334, "beta": 108.17}, "sites": [["Mg", "4g", 0, 0.1656, 0], ["Ti", "2c", 0, 0, 0.5], ["Ta", "4h", 0, 0.3355, 0.5], ["N", "4i", 0.2496, 0, 0.2834], ["N", "8j", 0.2324, 0.1732, 0.7223]], "relaxed_in": "r²SCAN", "starting_structure": "a calculated one from the Alexandria database"}, "ground_state": {"method": "r²SCAN", "program": "our DFT code", "energy_above_hull_meV_per_atom": 79, "magnetic_order": "none"}, "notes_on_the_results": {"notes": ["The remaining notes are on the crystal's structure and ground state.", "At its size, the gap in r²SCAN is typically 20 to 40% too narrow, by our tests, and can be under half the real one."]}, "run_times": {"this_property": ["Our DFT code, r²SCAN single point with Bader charges (11 atoms, 288 k-points): 28 s on 4 vCPUs (AMD EPYC)."]}}